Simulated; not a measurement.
{"formula": "CaIrZn3", "space_group": "P4/nmm", "property": "dilute substitutional solute", "of": {"solute": "Sn"}, "method": {"name": "r²SCAN supercell, relaxed in a fixed cell and corrected for its strain", "program": "dft", "known_error": "In pure non-magnetic metals, plain r²SCAN missed 22 measured heats of solution by 0.13 eV on average and up to 0.5, 32 changes of volume by 0.6 Å³ and up to 3.8, with transition metals' the worst, and 18 bindings with a vacancy by 0.07 eV and up to 0.2, and all three heats at saturation were 0.3 to 0.7 eV too high; no compound was checked."}, "notes": ["One atom of Sn took the place of one of Zn or Ir or Ca in a supercell of 60 atoms that repeats every 10.1 Å, and the atoms were relaxed in the fixed cell. Each of four unlike sites was calculated.", "An element's sites are numbered in the order in which the structure lists them.", "The values leave out spin–orbit coupling."], "values": {"replaces": "Zn", "site": ["Zn", "2c", 0.25, 0.25, 0.804], "heat_of_solution_from_its_element_eV": -0.21, "chemical_potential_of_the_replaced_atom_for_that_heat_from_its_element_eV": -0.19, "heat_of_solution_at_saturation_eV": 0.79, "change_of_volume_Å3_per_solute_atom": 9.0}, "structure": {"origin_choice": 2, "cell": {"a": 6.128, "c": 5.12}, "sites": [["Ca", "2a", 0.75, 0.25, 0], ["Ir", "2c", 0.25, 0.25, 0.2792], ["Zn", "2c", 0.25, 0.25, 0.804], ["Zn", "4e", 0, 0, 0.5]], "relaxed_in": "r²SCAN", "starting_structure": "a calculated one from the Open Quantum Materials Database"}, "ground_state": {"method": "r²SCAN", "program": "dft", "energy_above_hull_meV_per_atom": 40, "magnetic_order": "none"}, "notes_on_the_results": {"notes": ["Its heat of solution on Zn1 is −0.21 eV, counted from grey Sn (space group Fd-3m), so dissolving it gives off heat. By these energies the host lies above a mixture of other phases, and so can't grow in equilibrium. The conditions that those would set stand in for its growth, with a chemical potential, counted from the element at 0 K, of −0.19 eV for Zn. The heat would be −0.16 eV on Zn2, −0.08 eV on Ir and 0.91 eV on Ca. At saturation the heat on Zn1 is 0.79 eV, with chemical potentials, counted from the elements at 0 K, of −1.01 eV for Sn and −0.19 eV for Zn, in equilibrium with solid CaZn₅ from the Materials Project, solid CaIrZn₂ (structure by analogy), solid Ca₂Ir₃Zn₁₄ from our own calculations and solid Ca₂Sn from the Materials Project. That heat depends on how stable solid CaIrZn₂ and solid Ca₂Ir₃Zn₁₄ really are, for which only a predicted structure was used. The higher the heat at saturation, the less dissolves. The host lies 40 meV per atom above its competing phases of other formulas, and is taken as level with them for the chemical potentials, which is a convention: setting them by the host and some of those phases could move a heat by many times that much. r²SCAN puts grey tin about 0.1 eV too low beside the metal, which raises a heat that is counted from it.", "With the Sn on Zn1, relaxing moves the nearest atoms: 2 Ir by 0.09 Å outwards on average; 4 Zn by 0.08 Å outwards on average. The Sn ends 0.07 Å off the site, and as nearest neighbours has 2 Ir at 2.50 to 2.80 Å and 4 Zn at 2.79 Å. By the cell's stress and the host's bulk modulus, each atom of Sn would swell the crystal by 9.0 Å³, or 47% of a mean atom's volume. For the fixed cell's strain, 0.01 eV has been taken off its energy there. This state has no moments, and no run started with one on the solute.", "On Zn2 the Sn would change the volume by +8.9 Å³, and has 2 Ir at 2.52 Å and 2 Zn at 2.79 Å. On Ir it would change the volume by +11.0 Å³, and has 6 Zn at 2.49 to 3.16 Å. On Ca it would change the volume by −5.2 Å³, and has 4 Ir at 2.99 to 3.73 Å and 12 Zn at 3.01 to 3.52 Å.", "No site between the atoms was calculated. Each cell was relaxed again after the Sn had been pushed 0.3 Å off its place, so that no symmetry could hold it. That gained no more than 0.02 eV. A lower form may still have been missed. Zero-point motion and the entropy of vibrations are left out."]}, "run_times": {"this_property": ["Choice of a supercell: 2 s on 16 vCPUs (AMD EPYC).", "r²SCAN single point, 3 runs (10 atoms, 864 k-points): 76 s to 2.3 min each on 4 vCPUs (Intel Xeon), summing to 5.4 min.", "r²SCAN single point, 8 runs (60 atoms): from 87 s (16 k-points, spin-polarised) to 6.6 min (144 k-points) on 16 vCPUs, summing to 26 min.", "r²SCAN relaxation in a fixed cell, 12 runs (60 atoms, 16 k-points): from 26 s (4 steps) to 2.6 min (5 steps) on 16 vCPUs, summing to 16 min.", "Together these used 11 vCPU-hours.", "Its runs, timed or not, include those on the perfect crystal, but not any shared ones behind its elements' energies and its competing phases."]}}